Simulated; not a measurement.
{"property": "how strain changes a hop's barrier", "host": "α-Al2O3", "formula": "Al2O3", "defect": "an interstitial Si", "symbol": "Si_i", "method": "Plane-wave PAW DFT, in a supercell of 190 sites with one k-point away from Γ, Gaussian smearing of 0.01 eV and no symmetry, at 0 K and without vibrations, dispersion or spin–orbit coupling. The starts are the lowest form and the highest saddle of the lowest path for long-range travel that a search with elastic bands had found in r²SCAN, without strain and with an older build. r²SCAN relaxed the atoms to 0.005 eV/Å without strain, and to 0.01 at each strain of the series. The saddle, to twice those forces, came from a minimum-mode search that tested its curvature and order once but not its ends, and was mostly followed by relaxations across that mode and our own Newton steps along it. HSE06 and PBEsol each moved the atoms again, without strain. Each method has its own lattice and elastic constants, and its cutoff's middle is 570 eV in r²SCAN, 510 eV in HSE06 and 510 eV in PBEsol. Each relaxed cell was searched for lower electronic states. A strained one starts from the unstrained structure and magnetic order, so another form may come lower under strain. Dipoles come from the stress less the perfect supercell's, averaged over the defect's own symmetry. Charged formation energies have Kumagai and Oba's correction, with r²SCAN's static permittivity and its slope in the strain. Their dipoles take the band edge's own slope, in place of the program's estimated offset. A barrier is a plain difference of energies.", "known_error": "This kind missed its check against measurements. The main methods missed five measured migration volumes, all small, by 93% of their mean size on average. Only one was in a host with a gap, germanium, where r²SCAN has the right sign but over twice the size. No saddle's anisotropy was checked. A migration volume can depend on the supercell's size, mostly in oxides and Ge. In r²SCAN a larger supercell changed 13 of 77 migration volumes by over 10% and 0.5 Å³, with a median of 19% among those. Ten of them were among the 32 in oxides, and two among the five in Ge.", "definitions": "Strain and stress are positive in tension. The conventional cell's a lies along x and its b in the plane of x and y, and tensors are listed as xx, yy, zz, yz, xz and xy. The elastic dipole is minus the formation energy's slope in the strain, with the atoms' chemical potentials fixed. The relaxation volume is that energy's slope in the pressure, where 1 Å³ is 6.24 meV/GPa. It's the crystal's change of volume at a fixed number of sites. An atom's listed neighbours are only its nearest, and may leave out bonds that are over about a tenth longer. A charged defect's values depend on where its electrons go, and have the Fermi level tied to the valence band's top unless they name the conduction band. Where a strain splits either edge, dipoles and slopes take its mean. The barrier is the saddle's energy over the lowest form's, which needn't lie beside it, and leaves out the defect's formation. The migration dipole is the saddle's less the mean over the lowest form's orientations, and a positive migration volume means that pressure raises the barrier. Under biaxial strain the crystal is a film on the named plane with a free face, and under uniaxial stress a bar along the named direction with free sides, both by linear elasticity. Slopes are for the printed orientation under each equivalent plane or direction. The series takes at each sign the one that lowers the energy most, as if the defect could turn, and does so for the form and the saddle separately, so it gives the easiest copy of this hop, which needn't be enough for long-range travel. The barrier's slopes hold only while a strain splits the lowest form's orientations by less than kT.", "notes": ["The search for this path had a higher r²SCAN barrier in a larger supercell, so the barrier here, and any rate from it, probably depends on the cell's size.", "In the search its energy depended noticeably on the supercell's size.", "Another saddle on the path lay within 0.15 eV of this one, and could become the highest under strain.", "Another form lay within 0.15 eV of the lowest, and could fall below it under strain.", "This charge needn't be the stable one at a given Fermi level.", "In r²SCAN the correction for the charge's images gives +5 Å³ of the relaxation volume of the lowest form, which is less sure for that.", "At a biaxial strain of -2% in r²SCAN, the saddle may have changed its form, as an atom moved 0.40 Å and its energy is 48 meV lower than the stresses account for."], "host_crystal": {"space_group": "R-3c", "a_b_c_Å": {"r²SCAN": [4.759, 4.759, 12.996], "HSE06": [4.753, 4.753, 12.98], "PBEsol": [4.774, 4.774, 13.014]}, "volume_per_atom_Å3": {"r²SCAN": 8.5, "HSE06": 8.46, "PBEsol": 8.56}, "bulk_modulus_GPa": {"r²SCAN": 255, "HSE06": 258, "PBEsol": 242}, "elastic_constants_in_r²SCAN_GPa": {"C11": 499, "C12": 162, "C13": 119, "C14": 22, "C24": -22, "C33": 503, "C44": 150, "C56": 22, "C66": 168}, "band_gap_eV": {"r²SCAN": 7.15, "HSE06": 8.17, "PBEsol": 6.04}, "gap_under_pressure_meV_per_GPa": {"r²SCAN": 49.6, "HSE06": 51.3, "PBEsol": 49.4}}, "lowest_form": {"charge": 4, "net_spin_μB": 0, "structure_in_r²SCAN": {"point_group_within_0.1_Å": "3", "in_words": "One Si has 3 O at 1.64 Å, and lies 0.68 Å from a site of Al, which in the perfect crystal has 6 neighbours at a mean 1.91 Å. One Al lies between the sites, with 6 O at 1.82 to 1.90 Å, 1 Al at 2.32 Å and 1 Si at 2.45 Å. One Al lies between the sites, with 3 O at 1.78 Å, 3 O at 2.13 Å and 1 Al at 2.50 Å. A site of Al, which in the perfect crystal has 6 neighbours at a mean 1.91 Å, is empty, with 6 O at 1.91 to 2.03 Å from its middle.", "nearest_atoms_Å": ["Al 0.00 0.00 -3.17", "Si 0.00 0.00 -0.72", "Al 0.00 0.00 2.64", "O -0.78 1.30 -0.10", "O 1.51 0.03 -0.10", "O -0.73 -1.32 -0.10", "O 0.77 1.52 2.12", "O 0.93 -1.43 2.12", "O -1.70 -0.09 2.12", "O 0.79 1.31 -2.18", "O -1.53 0.03 -2.18", "O 0.74 -1.34 -2.19", "O -0.79 -1.28 -4.32", "O 1.51 -0.04 -4.32", "O -0.72 1.32 -4.32", "O 1.53 0.07 4.12", "O -0.70 -1.37 4.12", "O -0.83 1.29 4.12", "Al 0.00 0.00 -5.49", "Al 0.00 0.00 5.14"]}, "Bader_charges_and_volumes_in_r²SCAN": "Si +3.28 e and 2.8 Å³; Al +2.58 e and 2.8 Å³; Al +2.58 e and 3.3 Å³; the perfect host's Al +2.60 e and 3.1 Å³; the perfect host's O -1.73 e and 12.1 Å³", "elastic_dipole_eV": {"r²SCAN": [6.7, 6.7, 59.1, 0.0, 0.0, 0.0], "HSE06": [6.0, 6.0, 58.4, 0.0, 0.0, 0.0], "PBEsol": [6.8, 6.8, 57.8, 0.0, 0.0, 0.0]}, "relaxation_volume_Å3": {"r²SCAN": 15.9, "HSE06": 15.3, "PBEsol": 16.6}, "relaxation_volume_with_the_Fermi_level_at_the_conduction_band_Å3": {"r²SCAN": 47.7, "HSE06": 48.2, "PBEsol": 48.2}}, "saddle": {"charge": 4, "net_spin_μB": 0, "structure_in_r²SCAN": {"point_group_within_0.1_Å": "1", "in_words": "One Si lies between the sites, with 3 O at 1.59 to 1.60 Å. One Al lies between the sites, with 5 O at 1.76 to 1.96 Å and 1 Al at 2.46 Å. One Al lies between the sites, with 6 O at 1.81 to 1.96 Å, 1 Al at 2.35 Å and 1 Si at 2.55 Å. A site of Al, which in the perfect crystal has 6 neighbours at a mean 1.91 Å, is empty, with 6 O at 1.72 to 2.17 Å from its middle. A site of Al, which in the perfect crystal has 6 neighbours at a mean 1.91 Å, is empty, with 6 O at 1.77 to 2.12 Å from its middle. The host's other largest moves are Al by 0.31 Å and Al by 0.30 Å.", "nearest_atoms_Å": ["Al 1.25 0.60 2.07", "Si 0.25 0.53 -0.27", "Al -1.37 -0.91 -1.84", "O 0.33 -0.79 -1.15", "O -0.38 0.60 1.19", "O 0.33 1.90 -1.10", "O -1.89 0.59 -1.00", "O -2.06 -2.34 -1.11", "O 1.96 -0.76 1.12", "O 1.88 2.05 1.17", "O 2.68 0.64 3.23", "O -2.75 -0.83 -3.11", "O 0.44 -0.73 3.21", "O 2.47 0.57 -1.17", "O 0.34 1.88 3.24", "O -0.46 -2.09 -3.12", "O -0.48 -2.08 1.22", "O -2.78 -0.79 1.22", "Al 1.11 0.57 4.42", "Al -1.24 -0.81 -4.30"]}, "Bader_charges_and_volumes_in_r²SCAN": "Si +3.25 e and 3.1 Å³; Al +2.59 e and 3.0 Å³; Al +2.58 e and 2.9 Å³", "elastic_dipole_eV": {"r²SCAN": [10.5, 16.1, 74.3, 2.9, 2.1, 4.4], "HSE06": [9.8, 15.9, 73.6, 2.8, 2.2, 4.3], "PBEsol": [9.9, 15.8, 71.9, 2.8, 2.2, 4.0]}, "relaxation_volume_Å3": {"r²SCAN": 21.9, "HSE06": 21.5, "PBEsol": 22.5}, "relaxation_volume_with_the_Fermi_level_at_the_conduction_band_Å3": {"r²SCAN": 53.7, "HSE06": 54.3, "PBEsol": 54.2}}, "hop": {"largest_moves_between_its_ends": "Si by (-1.3, 0.0, -0.2) Å", "barrier_eV": {"r²SCAN": 2.81, "HSE06": 2.83, "PBEsol": 2.73}, "migration_dipole_eV": {"r²SCAN": [3.7, 9.2, 15.0, 2.9, 2.1, 4.4], "HSE06": [3.6, 9.7, 15.0, 2.8, 2.2, 4.3], "PBEsol": [3.0, 8.8, 13.9, 2.8, 2.2, 4.0]}, "migration_volume_Å3": {"r²SCAN": 5.9, "HSE06": 6.0, "PBEsol": 5.8}, "slopes_of_the_barrier": {"meV_per_%_of_biaxial_strain": {"(0 0 1)": {"r²SCAN": -58, "HSE06": -61, "PBEsol": -48}}, "meV_per_%_of_strain_under_uniaxial_stress": {"[1 0 0]": {"r²SCAN": 21, "HSE06": 23, "PBEsol": 26}, "[0 1 0]": {"r²SCAN": 5, "HSE06": 1, "PBEsol": 3}, "[1 1 0]": {"r²SCAN": -87, "HSE06": -88, "PBEsol": -79}}}, "classical_rates_with_an_assumed_prefactor_of_1e13_per_s": {"at_400_°C": {"log10_of_hops_per_s": {"r²SCAN": -8.0, "HSE06": -8.2, "PBEsol": -7.4}, "factor_at_1_GPa_of_pressure": {"r²SCAN": 0.53, "HSE06": 0.52, "PBEsol": 0.54}, "range_of_the_methods_in_decades": 0.8}, "at_1000_°C": {"log10_of_hops_per_s": {"r²SCAN": 1.9, "HSE06": 1.8, "PBEsol": 2.2}, "factor_at_1_GPa_of_pressure": {"r²SCAN": 0.71, "HSE06": 0.71, "PBEsol": 0.72}, "range_of_the_methods_in_decades": 0.4}}}, "agreement_of_the_methods": "Each of the defect's volumes and slopes has 3 methods. Of the 8 that aren't close to zero, they agree on every sign, and their range is a median 6% of the largest size.", "series_in_r²SCAN": {"hydrostatic_pressure": {"volume_change_%": [-1.5, 0.0, 1.5], "pressure_GPa": [3.96, 0.0, -3.71], "lowest_form": {"mean_distance_from_Si_to_its_3_nearest_O_Å": [1.633, 1.636, 1.638]}, "saddle": {"mean_distance_from_Si_to_its_3_nearest_O_Å": [1.589, 1.592, 1.594]}, "barrier_eV": [2.95, 2.809, 2.666]}, "biaxial_strain_on_(0 0 1)": {"strain_%": [-2.0, -1.0, 0.0, 1.0, 2.0], "stress_GPa": [-12.97, -6.27, 0.0, 5.85, 11.31], "volume_change_per_unit_strain": 1.53, "lowest_form": {"mean_distance_from_Si_to_its_3_nearest_O_Å": [1.627, 1.631, 1.636, 1.64, 1.644]}, "saddle": {"mean_distance_from_Si_to_its_3_nearest_O_Å": [1.624, 1.592, 1.592, 1.592, 1.593]}, "barrier_eV": [2.805, 2.853, 2.809, 2.738, 2.64]}, "uniaxial_stress_along_[1 0 0]_unless_another_is_named": {"strain_%": [-1.0, 0.0, 1.0], "stress_GPa": [-4.31, 0.0, 4.23], "volume_change_per_unit_strain": 0.54, "lowest_form": {"mean_distance_from_Si_to_its_3_nearest_O_Å": [1.63, 1.636, 1.633]}, "saddle": {"direction": ["[1 0 0]", null, "[1 1 0]"], "mean_distance_from_Si_to_its_3_nearest_O_Å": [1.593, 1.592, 1.592]}, "barrier_eV": [2.797, 2.809, 2.737]}}, "run_times": ["r²SCAN relaxation and search for lower states of the perfect supercell, in the DFT code (190 atoms): 118 s on 8 vCPUs (AMD EPYC).", "r²SCAN relaxation and search for lower states, in the DFT code (191 atoms): 104 s on 8 vCPUs (AMD EPYC).", "r²SCAN relaxations and searches for lower states under strain of the perfect supercell, in the DFT code, 4 runs (190 atoms): 191 to 291 s each on 8 vCPUs (AMD EPYC).", "r²SCAN relaxations and searches for lower states under strain, in the DFT code (191 atoms): 1,448 s on 8 vCPUs (AMD EPYC 9755).", "r²SCAN saddle search and search for lower states, in the DFT code (191 atoms): 415 s on 8 vCPUs (AMD EPYC).", "r²SCAN saddle searches and searches for lower states under strain, in the DFT code (191 atoms): 1,965 s on 8 vCPUs (Intel Xeon).", "HSE06 relaxation and search for lower states of the perfect supercell, in the DFT code (190 atoms): 35 s on one H200.", "HSE06 relaxation and search for lower states, in the DFT code (191 atoms): 1,240 s on 8 vCPUs (AMD EPYC).", "HSE06 saddle search and search for lower states, in the DFT code (191 atoms): 1,306 s on 8 vCPUs (AMD EPYC).", "PBEsol relaxation and search for lower states of the perfect supercell, in the DFT code (190 atoms): 55 s on 8 vCPUs (AMD EPYC).", "PBEsol relaxation and search for lower states, in the DFT code (191 atoms): 97 s on 8 vCPUs (Intel Xeon).", "PBEsol saddle search and search for lower states, in the DFT code (191 atoms): 132 s on 8 vCPUs (Intel Xeon)."]}